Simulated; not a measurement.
{"formula": "RaEu2NiO5", "space_group": "Immm", "property": "refractive index and optical absorption", "method": {"name": "r²SCAN+U by independent particles, moved to HSE06's gap, without excitons, local fields, phonons or spin–orbit coupling", "program": "dft", "known_error": "We have no test on magnets, and in our tests on 54 other crystals with direct gaps over 1.2 eV, it missed the refractive index measured below the gap by 3% on average."}, "notes": ["Spin–orbit coupling, which is left out, splits a partly filled f shell, and may change the gap and this spectrum markedly.", "HSE06 can hold up moments and open a false gap in a compound that is really a metal, as many with one d electron or a mixed valence are.", "The onsets share the error of HSE06's gap. In our tests on 44 magnetic insulators of 3d metals, HSE06 missed the measured gap, mostly an edge of absorption, by 0.7 eV on average, and was usually too wide.", "The remaining notes are on the crystal's structure and ground state.", "Nearly all the compounds of Ra from which the hull is built are copies of like elements' compounds, so a missing competing phase is likelier than usual.", "r²SCAN puts Eu's filled 4f levels too high, which narrows the gap of a compound of divalent Eu or closes it, and its volume can be 5% too small. It also binds trivalent Eu too weakly, by about 0.6 eV for each Eu atom beyond its usual error, in our test against measurement.", "Beside the open 4f shell of trivalent Ce, Eu or Yb, the gap in r²SCAN+U usually opens at the 4f levels, and was 4 to 8 times too narrow in our tests on five oxides.", "r²SCAN+U can choose the wrong magnetic order, or give one to a crystal that really has none."], "caution": "Some of these results are doubtful; see the notes after them.", "structure": {"cell": {"a": 3.839, "b": 5.908, "c": 11.525}, "sites": [["Ra", "2a", 0, 0, 0], ["Eu", "4j", 0.5, 0, 0.2972], ["Ni", "2c", 0.5, 0.5, 0], ["O", "2d", 0.5, 0, 0.5], ["O", "8l", 0, 0.2373, 0.3532]], "relaxed_in": "r²SCAN+U (U = 2.4 eV on Ni)", "starting_structure": "a guess, made by putting other elements into another crystal's structure, with its cell estimated from like compounds, by learned potentials and a fit to DFT's volumes"}, "values": {"refractive_index_at_long_wavelengths": 2.16, "electronic_permittivity": 4.67, "refractive_index_at_589_nm": 2.35, "refractive_index_at_589_nm_by_polarisation": {"along a": 2.2, "along b": 2.36, "along c": 2.48}, "birefringence_at_long_wavelengths": 0.153, "birefringence_at_589_nm": 0.286, "abbe_number": null, "onset_of_direct_absorption_at_1_per_μm_eV": 2.59, "onset_above_band_gap_eV": 0.07, "onset_of_direct_absorption_at_10_per_μm_eV": 2.65, "direct_absorption_at_589_nm_per_μm": 0, "efficiency_of_an_ideal_solar_cell_0.5_μm_thick_by_direct_absorption_percent": 10.5}, "ground_state": {"method": "r²SCAN+U", "program": "dft", "energy_above_hull_meV_per_atom": 0, "magnetic_order": "antiferromagnetic"}, "notes_on_the_results": {"notes": ["Every transition is moved up by 2.23 eV, which makes the least direct gap 2.59 eV, as in HSE06. The band gap in HSE06 is 2.52 eV, and without phonons nothing is absorbed between the two.", "The transition across r²SCAN+U's least direct gap is weak: its Kane energy 2|p|²/m is 0.02 eV, as a mean over polarisations (0.00 along a, 0.05 along b and 0.00 along c). That is summed over the 2 transitions within about 0.03 eV of the lowest. No transition at that point up to 3.0 eV higher has a mean Kane energy of 1 eV. But absorption is strong just above that gap, so the transition across the least direct gap doesn't describe the edge.", "The polarisations' onsets lie close together: their spread, from where one reaches 1 per μm to where all do, is 0.05 eV.", "Up to 10 eV, the mean ε₂, smoothed by 0.1 eV, has a peak of 4.6 at 2.8 eV.", "The mean index rises by 0.4979 from 656 to 486 nm, for an Abbe number of 2.7, which doesn't count, since the crystal absorbs at or near those wavelengths.", "Sunlight (AM1.5G) offers 6.0 mA/cm² above the band gap of 2.52 eV, of which a film 500 nm thick on a mirror, with no reflection at its front, absorbs 5.2 by direct transitions. With only the radiative loss of a perfect absorber with that gap, a film's efficiency would be 10.5%. That is as uncertain as the absorption near the edge.", "The shift exceeds the gap that it corrects, so the strength of the absorption near the edge is uncertain. Where that absorption is strong, the index is uncertain too, even at long wavelengths. In a magnet one shift for all transitions is crude, and those within an ion's own shell, which colour many such crystals, are missing. r²SCAN+U misplaces the f levels of Eu, so the transitions from or to them are unreliable.", "The order of its spins splits polarisations that the given structure makes alike, so the spread of the onsets is unsure, and the birefringence may owe something to that order.", "The remaining notes are on the crystal's structure and ground state.", "One compound that might be among its lowest competing phases, Ra₃Eu₄O₉ (structure by analogy, space group R3, with 16 atoms in its primitive cell), went uncalculated, so the energy above the hull may be too low.", "Its Eu has a moment of about 6 μB, which marks it as trivalent, or nearly so. The real trivalent ion has no moment in its ground state, since its orbital moment, which is left out here, cancels its spin. r²SCAN+U also puts its one empty majority-spin 4f level at or just above the Fermi level, which closes any real gap or makes it far too narrow."]}, "run_times": {"this_property": ["HSE06 single point with band energies (18 atoms, 30 k-points, bands at 6 k-points, spin-polarised): 47 s on 32 vCPUs (Intel Xeon).", "r²SCAN+U single point with independent-particle optics, 2 runs (18 atoms, 240 k-points, spin-polarised): 2.7 min (1 k-point for the optics, 90 empty bands) and 31 min (124 empty bands, k·p interpolation between the k-points) on 16 vCPUs (Intel Xeon).", "Together these used 9.3 vCPU-hours."]}}